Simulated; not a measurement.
{"formula": "C11H12N2O2", "space_group": "P-1", "property": "band gap", "method": {"name": "HSE06, without phonons or spin–orbit coupling, but for the values that name the coupling", "program": "dft", "known_error": ""}, "notes": ["HSE06's band edges were sought on its k-mesh, at points where the ground state's bands lie at or near their edges, and where its own levels pointed to a narrower gap. So a place that symmetry doesn't fix is usually taken from those bands, and is only rough.", "Coordinates of k are in the reciprocal axes of the conventional cell."], "values": {"band_gap_eV": 3.97, "gap_type": "direct", "valence_top_at": "near k = (−0.22, 0.37, 0.03)", "conduction_bottom_at": "near k = (−0.22, 0.37, 0.03)", "least_direct_gap_eV": 3.97, "band_gap_with_spin_orbit_eV": 3.97}, "structure": {"cell": {"a": 7.201, "b": 8.848, "c": 8.883, "alpha": 118.81, "beta": 99.17, "gamma": 93}, "sites": [["C", "2i", 0.1706, 0.3733, 0.3779], ["C", "2i", 0.2229, 0.5278, 0.9339], ["C", "2i", 0.2405, 0.5439, 0.4225], ["C", "2i", 0.2339, 0.7225, 0.0266], ["C", "2i", 0.2337, 0.8106, 0.9322], ["C", "2i", 0.2404, 0.0776, 0.9028], ["C", "2i", 0.2463, 0.8191, 0.2072], ["C", "2i", 0.2488, 0.9912, 0.0128], ["C", "2i", 0.2621, 0.0007, 0.2961], ["C", "2i", 0.2657, 0.0826, 0.1956], ["C", "2i", 0.2735, 0.0972, 0.4908], ["H", "2i", 0.0486, 0.3251, 0.4074], ["H", "2i", 0.1061, 0.4644, 0.8183], ["H", "2i", 0.1355, 0.1342, 0.5213], ["H", "2i", 0.1461, 0.1767, 0.9409], ["H", "2i", 0.1871, 0.9799, 0.7652], ["H", "2i", 0.2032, 0.476, 0.0205], ["H", "2i", 0.2254, 0.7382, 0.7917], ["H", "2i", 0.2443, 0.7542, 0.2839], ["H", "2i", 0.3136, 0.0134, 0.545], ["H", "2i", 0.3537, 0.4892, 0.8869], ["H", "2i", 0.3806, 0.141, 0.9149], ["H", "2i", 0.3764, 0.2165, 0.5581], ["O", "2i", 0.195, 0.6887, 0.5009], ["O", "2i", 0.4022, 0.5224, 0.3453], ["N", "2i", 0.2859, 0.2699, 0.2817], ["N", "2i", 0.4262, 0.3516, 0.2597]], "relaxed_in": "r²SCAN+rVV10", "starting_structure": "a measured one from the Crystallography Open Database"}, "ground_state": {"method": "r²SCAN+rVV10", "program": "dft", "energy_above_hull_meV_per_atom": 264, "band_gap_eV": 3.12, "magnetic_order": "none"}, "notes_on_the_results": {"notes": ["The conduction bands are as low at a point near k = (0.16, −0.47, 0.15), to within 0.01 eV.", "Spin–orbit coupling doesn't change the gap in r²SCAN on this structure, and so is taken not to change HSE06's.", "The remaining notes are on the crystal's structure and ground state.", "Its volume ends 6% smaller than in the measured structure from which it began. The calculation leaves out thermal and zero-point expansion."]}, "run_times": {"this_property": ["HSE06 single point with band energies (54 atoms, 12 k-points, bands at 11 k-points): 49 s on 16 vCPUs (Intel Xeon).", "r²SCAN single point, 2 runs (54 atoms): 10 s (24 k-points) and 33 s (96 k-points) on 16 vCPUs (Intel Xeon).", "r²SCAN single point with band energies, 2 runs (54 atoms, 24 k-points): 17 s (bands at 48 k-points) and 24 s (bands at 108 k-points) on 16 vCPUs (Intel Xeon).", "r²SCAN+SOC single point with band energies (54 atoms, 24 k-points, with a search for the band edges over many further k-points): 14 s on 16 vCPUs (AMD EPYC).", "Together these used 39 vCPU-minutes.", "Of these, the runs added for a study of the band edges with spin–orbit coupling (methods run: r²SCAN, r²SCAN+SOC) used 26 vCPU-minutes.", "A calculation may also rest on runs that weren't added for it."]}}